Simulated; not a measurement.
{"formula": "YBi2O4I", "space_group": "P4/mmm", "property": "phonon spectrum", "method": {"name": "harmonic phonons by finite displacements in r²SCAN", "program": "The DFT code for the forces and phonopy 4.13 for the interpolation, with our own scripts for the force constants and sums", "known_error": "In our tests of r²SCAN on insulators without moments, the highest optical frequency at Γ, without any longitudinal shift, was typically 1.3% from the measured one (91 crystals) and the entropy at 298 K 1.2% (62), with nine in ten within about 6 and 4%, but one soft polar mode was 30% too low."}, "notes": ["The force constants are from frozen waves at 7 distinct wavevectors, on a superlattice that is at least 11 Å across.", "The LO–TO splitting is from Born charges and ε∞ found by perturbation theory with r²SCAN.", "The sums over the modes are given whether or not the crystal survives to each temperature, and leave out anharmonicity and thermal expansion.", "An instability between the calculated wavevectors could be missed, as could a weak one to a uniform strain.", "The Debye temperature is that of a Debye spectrum with the same mean frequency, and can lie far from the usual one, which rests on the sound waves.", "The dispersion's lines are in the reciprocal axes of the conventional cell, and run from Γ up to the wave that doubles the primitive cell. A point with * is interpolated, which is least sure for the lowest branches, and can make a real mode imaginary. At ζ = 0 the longitudinal modes have their shift for that direction.", "The vibrations are calculated without spin–orbit coupling, which can shift them with such heavy atoms.", "The remaining notes are on the crystal's structure and ground state.", "The gap in r²SCAN is typically 20 to 30% too narrow, by our tests.", "With spin–orbit coupling a gap in r²SCAN is usually too narrow, so it needn't be nearer the real one than the gap without."], "values": {"has_imaginary_modes": false, "highest_frequency_cm-1": 564, "optical_frequencies_at_gamma_cm-1": [57, 57, 58, 58, 69, 122, 129, 129, 233, 259, 259, 266, 266, 301, 404, 424, 446, 446, 449, 449, 534], "frequencies_at_zone_boundary_cm-1": {"Z": [24, 24, 43, 44, 44, 63, 63, 76, 126, 130, 130, 235, 257, 257, 267, 267, 302, 424, 446, 446, 449, 449, 528, 534], "X": [52, 58, 69, 71, 82, 90, 98, 101, 136, 142, 192, 209, 242, 361, 367, 372, 373, 386, 393, 407, 438, 477, 490, 502], "R": [52, 59, 70, 70, 89, 90, 92, 106, 133, 136, 195, 209, 242, 362, 368, 368, 374, 386, 392, 405, 442, 468, 489, 510], "M": [61, 97, 97, 105, 105, 111, 123, 134, 134, 149, 175, 217, 217, 236, 252, 274, 274, 274, 389, 389, 453, 527, 535, 564], "A": [61, 97, 97, 106, 106, 115, 118, 134, 134, 149, 175, 217, 217, 237, 252, 274, 274, 274, 389, 389, 456, 524, 542, 558]}, "dispersion_cm-1": {"(ζ, 0, 0)": {"ζ = 0": [0, 0, 0, 57, 58, 58, 68, 69, 122, 129, 133, 233, 259, 259, 266, 301, 400, 404, 424, 446, 446, 449, 521, 534], "ζ = 1/8*": [20, 31, 47, 58, 61, 62, 74, 77, 116, 130, 149, 218, 270, 271, 275, 306, 398, 402, 418, 443, 446, 454, 517, 532], "ζ = 1/4*": [44, 49, 61, 63, 67, 80, 91, 92, 117, 133, 177, 203, 262, 299, 302, 329, 389, 403, 414, 433, 437, 467, 509, 523], "ζ = 3/8*": [52, 58, 69, 69, 69, 91, 96, 100, 134, 135, 194, 200, 247, 338, 338, 353, 381, 396, 412, 421, 427, 475, 498, 509], "ζ = 1/2": [52, 58, 69, 71, 82, 90, 98, 101, 136, 142, 192, 209, 242, 361, 367, 372, 373, 386, 393, 407, 438, 477, 490, 502]}, "(ζ, ζ, 0)": {"ζ = 0": [0, 0, 0, 57, 58, 58, 68, 69, 122, 129, 133, 233, 259, 259, 266, 301, 400, 404, 424, 446, 446, 449, 521, 534], "ζ = 1/8*": [29, 34, 61, 62, 67, 72, 75, 87, 110, 146, 149, 214, 241, 259, 298, 310, 398, 408, 414, 434, 446, 466, 517, 532], "ζ = 1/4*": [57, 66, 67, 82, 84, 90, 97, 102, 112, 180, 181, 194, 216, 249, 275, 323, 365, 388, 418, 428, 428, 505, 512, 538], "ζ = 3/8*": [59, 90, 93, 96, 98, 104, 110, 118, 121, 172, 208, 208, 211, 228, 253, 293, 302, 318, 403, 407, 444, 521, 529, 555], "ζ = 1/2": [61, 97, 97, 105, 105, 111, 123, 134, 134, 149, 175, 217, 217, 236, 252, 274, 274, 274, 389, 389, 453, 527, 535, 564]}, "(0, 0, ζ)": {"ζ = 0": [0, 0, 0, 57, 57, 58, 58, 94, 122, 129, 129, 235, 259, 259, 266, 266, 301, 424, 446, 446, 449, 449, 527, 534], "ζ = 1/8*": [8, 8, 14, 54, 54, 60, 60, 92, 122, 129, 129, 235, 259, 259, 266, 266, 301, 424, 446, 446, 449, 449, 527, 534], "ζ = 1/4*": [16, 16, 27, 50, 50, 62, 62, 86, 124, 129, 129, 235, 258, 258, 267, 267, 302, 424, 446, 446, 449, 449, 527, 534], "ζ = 3/8*": [22, 22, 38, 46, 46, 63, 63, 80, 126, 130, 130, 235, 258, 258, 267, 267, 302, 424, 446, 446, 449, 449, 527, 534], "ζ = 1/2": [24, 24, 43, 44, 44, 63, 63, 76, 126, 130, 130, 235, 257, 257, 267, 267, 302, 424, 446, 446, 449, 449, 528, 534]}}, "density_of_states": {"bin_width_cm-1": 40, "percent_of_modes": [1, 15, 20, 4, 6, 6, 7, 6, 5, 6, 11, 3, 7, 5, 0]}, "mean_frequency_cm-1": 248, "mean_frequency_by_element_cm-1": {"Y": 171, "Bi": 111, "O": 380, "I": 73}, "debye_temperature_of_the_mean_frequency_K": 477, "widest_gap_cm-1": 0, "zero_point_energy_meV_per_atom": 46.2, "vibrational_free_energy_meV_per_atom": {"50 K": 46, "100 K": 42, "200 K": 26, "298 K": 0, "600 K": -117, "1000 K": -331}, "vibrational_entropy_J_per_K_mol_atoms": {"50 K": 3.8, "100 K": 10.1, "200 K": 20.7, "298 K": 28.8, "600 K": 44.8, "1000 K": 57.2}, "isochoric_heat_capacity_J_per_K_mol_atoms": {"50 K": 6.5, "100 K": 12.0, "200 K": 18.6, "298 K": 21.5, "600 K": 24.0, "1000 K": 24.6}, "isochoric_specific_heat_at_298_K_J_per_g_K": 0.246, "mean_on_site_force_constant_N_per_m": {"Y": 176, "Bi": 205, "O": 147, "I": 43}, "rms_displacement_along_one_axis_at_298_K_Å": {"Y": 0.078, "Bi": 0.076, "O": 0.086, "I": 0.115}, "rms_displacement_along_one_axis_at_0_K_Å": {"Y": 0.037, "Bi": 0.03, "O": 0.057, "I": 0.044}, "rms_displacement_by_axis_at_298_K_Å": {"Y": {"c": 0.089, "perpendicular to c": 0.071}, "Bi": {"c": 0.078, "perpendicular to c": 0.075}, "O": {"c": 0.096, "perpendicular to c": 0.081}, "I": {"c": 0.131, "perpendicular to c": 0.107}}}, "structure": {"cell": {"a": 3.91, "c": 9.681}, "sites": [["Y", "1a", 0, 0, 0], ["Bi", "2h", 0.5, 0.5, 0.2545], ["O", "4i", 0, 0.5, 0.1418], ["I", "1b", 0, 0, 0.5]], "relaxed_in": "r²SCAN", "starting_structure": "a measured one from the Crystallography Open Database"}, "ground_state": {"method": "r²SCAN", "program": "dft", "energy_above_hull_meV_per_atom": 0, "magnetic_order": "none"}, "notes_on_the_results": {"notes": ["The optical frequencies at Γ are without the shift of the longitudinal modes, which takes none above the highest.", "The zone's boundary is listed only where a wave doubles the cell. The softest mode there has 76% of its kinetic energy on Bi and 15% on Y, and moves the atoms mostly perpendicular to c.", "The spectrum has no gap wider than 6 cm⁻¹."]}, "run_times": {"this_property": ["r²SCAN single point, 9 runs (8 atoms, 144 k-points): 11 to 25 s each on 4 vCPUs (AMD EPYC), summing to 3.2 min.", "r²SCAN single point, 24 runs: from 11 s (16 atoms, 72 k-points) to 39 s (32 atoms, 36 k-points) on 16 vCPUs (AMD EPYC), summing to 7.8 min.", "r²SCAN DFPT permittivity and Born charges with their ground state (8 atoms, 100 k-points, further k-points of its own for the field's response): 63 s on 4 vCPUs (AMD EPYC).", "phonopy, phonon spectrum and thermal properties from given force constants (8 atoms): 3 s on 4 vCPUs (AMD EPYC).", "phonopy, phonon density of states from given force constants (8 atoms): 2 s on 4 vCPUs (AMD EPYC).", "phonopy, phonon dispersion from given force constants (8 atoms): 2 s on 4 vCPUs (AMD EPYC).", "Together these used 2.4 vCPU-hours."]}}